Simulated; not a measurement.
{"material": "amorphous La₁O₁.₀₉N₀.₂₇ on Si", "family": "amorphous insulators on silicon, germanium and other cubic channels", "design": {"channel": "Si", "host": "La", "guest": null, "share": 0.3, "nitrogen": 0.2}, "what": "band alignment of amorphous La₁O₁.₀₉N₀.₂₇ and Si(001), as the mean of 10 stacks", "method": "A stack is periodic, with two abrupt interfaces on Si(001), and has no native oxide, interlayer, hydrogen or fixed charge. The insulator has just enough extra anions to take the electrons of the faces' cut bonds. The insulator was melted and quenched between the faces by the learned potential PET-MAD, with every mass set to 25 u, under restraints that keep the channel whole, its back bonds free of anions, the anions apart and the film unpolarised. Then r²SCAN relaxed it for up to about eight steps at one k-point, with the channel's inner planes held, and lined up the two sides by the potentials at their atoms. The insulator's edges are medians over 6 cells of the glass alone, which PET-MAD quenched and r²SCAN relaxed. They are from PBE0 with 1/ε∞ of exact exchange, in one snapshot of PET-MAD's zero-point and 300 K vibrations. The channel's edges are HSE06's at r²SCAN's lattice, with the valence edge raised as spin–orbit coupling raises r²SCAN's. The code is our DFT code, but for the channel's lattice and spin–orbit shift and the glass's ε∞, which are VASP's. The optical permittivity is from r²SCAN in VASP.", "check_against_measurements": {"summary": "This method failed its check, against internal photoemission from one group on 12 channels and photoemission from seven groups on silicon. Between channels, a change in the insulator's conduction edge over the channel's valence edge was 0.68 eV off (root mean square), where 0.5 was allowed and predicting no change gives 0.70. A change of insulator was 0.69 eV off for electrons, against 0.64, and 0.87 for holes, against 0.92. Without silica, both were about twice as far off as predicting no change. Against internal photoemission, the conduction edges of insulators other than silica lay 0.5 eV too low on silicon, on average, and 0.5 eV too high on germanium. Barriers for holes were 0.7 eV too high on average, and Al₂O₃'s and HfO₂'s on silicon 0.9 to 2.3 eV too high. Nine of the alloy channels weren't compared, SiGe among them. The channel's gap, which the barrier for electrons subtracts, is unchecked, as are the density, the permittivity and the bonds.", "properties": {}}, "caveats": ["The potential feels no long-range field, and it sets where the ions near the interface end up, and so the interface's dipole. Melting eight pairs again in r²SCAN moved their mean barriers by up to 0.7 eV, and the standard errors leave that out.", "A stack has a gap if r²SCAN gives it over 0.3 eV at its one k-point. The others are averaged in, and the mean is unsound if they are the majority.", "By our own rule, a cell is partly crystallised if its cations' strongest Bragg peak is over half a perfect crystal's. Glassy ones have 0.15 to 0.4 of it, and some lie between.", "The hybrid's gaps of these glasses can miss those of real films by about 2 eV either way. Silica's is 9.9 eV against a measured 8.9 (Afanas'ev and Stesmans, 2000)."], "against_photoemission": "This very pair wasn't compared. In the check's AlLaO₃ on Si, the insulator's conduction edge over the channel's valence edge is within 0.1 eV of one group's measured value, and the barrier for holes is 0.36 eV above what follows from that group's gap of the insulator. In the check's LaLuO₃ on Si, the insulator's conduction edge over the channel's valence edge is 0.12 eV below one group's measured value, and the barrier for holes is 0.21 eV above what follows from that group's gap of the insulator. In the check's LaScO₃ on Si, the insulator's conduction edge over the channel's valence edge is 0.18 eV below one group's measured value, and the barrier for holes is within 0.1 eV of what follows from that group's gap of the insulator. Nitrogen moves the valence edge, and this design may miss by another amount.", "percent_of_stacks_with_a_gap": 60.0, "channel_gap_ev": 1.117, "values": {"electron_barrier_ev": 1.034, "hole_barrier_ev": 1.057, "insulator_gap_ev": 3.208, "density_g_cm3": 5.848, "optical_permittivity": 4.735}, "standard_errors_of_sampling": {"electron_barrier_ev": 0.127, "hole_barrier_ev": 0.121, "insulator_gap_ev": 0.073, "density_g_cm3": 0.071, "optical_permittivity": 0.062}, "standard_deviation_between_stacks_ev": 0.338, "with_the_glass_edges_from": {"r2scan": {"electron_barrier_ev": 0.618, "hole_barrier_ev": 0.455}, "hse06": {"electron_barrier_ev": 0.883, "hole_barrier_ev": 0.919}, "dielectric_dependent_pbe0_at_rest": {"electron_barrier_ev": 1.121, "hole_barrier_ev": 1.147}}, "partly_crystallised_but_counted_with_the_rest": {"stacks": "1 of 10", "cells_of_the_glass": "1 of 6"}, "definitions": "The barrier for holes is the channel's valence edge less the insulator's, and that for electrons is the insulator's conduction edge less the channel's. By our own rule, the glass's valence edge passes over one filled level for every 20 anions, which in oxides usually puts it 0.2 to 0.7 eV under the highest, and with nitrogen can put it further. Its conduction edge passes over up to as many empty levels that are spread over fewer than ten atoms.", "run_times": ["r²SCAN and HSE06 on the channel's crystal in our DFT code (8 atoms): 26 s on 16 vCPUs (Intel Xeon).", "melt, quench and vibrations of the glass with PET-MAD, 6 runs (92 atoms): 1,346 to 2,414 s each on 4 vCPUs (AMD EPYC).", "r²SCAN relaxation of the glass in our DFT code, 6 runs (92 atoms): 142 to 926 s each on 16 vCPUs (AMD EPYC, Intel Xeon).", "levels of the glass in our DFT code, once with HSE06 and twice with dielectric-dependent PBE0, 6 runs (92 atoms): 283 to 610 s each on 16 vCPUs (AMD EPYC, Intel Xeon).", "melt and quench of the insulator on the channel with PET-MAD, 10 runs (204 atoms): 476 to 1,217 s each on 16 vCPUs (AMD EPYC, Intel Xeon).", "r²SCAN relaxation of the stack in our DFT code, 10 runs (204 atoms): 162 to 418 s each on 16 vCPUs (AMD EPYC, Intel Xeon)."]}